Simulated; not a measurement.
{"formula": "CuZnAl4", "space_group": "I4_1/amd", "property": "relaxed structure and formation energy", "method": {"name": "r²SCAN", "program": "dft", "known_error": "On alloys and other crystals with few anions or none in our tests, it missed measured formation enthalpies by 0.05 eV per atom and volumes by 1.5% on average. Its competing phases and elements may have used any of our builds. Put on one zero, their energies agreed within 0.13 meV per atom in nine of ten, but about one magnetic run in fifty ended in another state."}, "notes": ["A learned potential took the relaxation's first steps, and DFT finished it. No distortion of lower symmetry was looked for, except any that an order of spins or orbitals brings, so the crystal may be unstable against one.", "The hull is built from a list of measured and predicted phases of these elements, in the same method. Most of those were relaxed by a learned potential and then loosely by DFT, which in a few left the potential's cell as it was.", "In our tests the cohesive energies of 22 transition metals missed by 0.4 eV per atom on average, and a compound carries its elements' errors in proportion.", "The states at the Fermi level are averaged over about 0.1 eV.", "The formation energy is relative to fcc Cu, hcp Zn and fcc Al.", "Our list of phases has no other structure of this formula, so none was compared."], "values": {"formation_energy_eV_per_atom": -0.101, "energy_above_hull_meV_per_atom": 5, "cohesive_energy_eV_per_atom": 3.39, "band_gap_eV": 0.0, "states_at_fermi_level_per_eV_per_atom": 0.25, "unenhanced_sommerfeld_coefficient_mJ_per_K2_per_mol_of_atoms": 0.6, "density_g_per_cm3": 4.0, "volume_Å3_per_atom": 16.41, "magnetic_order": "none", "dimensions_of_bonding": 3, "is_polar": false, "nearest_neighbours_Å": {"Cu–Al": 2.49, "Zn–Al": 2.55}, "neighbours": {"Cu": "8 Al at 2.49 Å [cube]", "Zn": "8 Al at 2.55 Å [cube]", "Al": "2 Cu at 2.49 Å, 2 Zn at 2.55 Å and 6 Al at 2.80 to 3.03 Å"}, "lowest_mixture_of_other_formulas": [{"formula": "CuAl2", "space_group": "Fm-3m", "share_of_atoms": 0.5, "formation_energy_eV_per_atom": -0.211, "structure_is_from": "the Materials Project"}, {"formula": "Al", "share_of_atoms": 0.333}, {"formula": "Zn", "share_of_atoms": 0.167}], "energy_above_that_mixture_meV_per_atom": 5}, "structure": {"origin_choice": 2, "cell": {"a": 5.828, "c": 11.593}, "sites": [["Cu", "4a", 0, 0.75, 0.125], ["Zn", "4b", 0, 0.25, 0.375], ["Al", "16f", 0.2403, 0, 0]], "relaxed_in": "r²SCAN", "before_relaxation": {"source": "a guess, made by putting other elements into another crystal's structure, and relaxing or resizing it with learned potentials", "space_group": "I4_1/amd", "origin_choice": 2, "cell": {"a": 5.831, "c": 11.584}, "sites": [["Cu", "4a", 0, 0.75, 0.125], ["Zn", "4b", 0, 0.25, 0.375], ["Al", "16f", 0.2403, 0, 0]]}}, "notes_on_the_results": {"notes": ["The relaxed crystal is itself among the listed phases, one built by analogy with a form of PtZnAl₄.", "No lower state came from starting with parallel spins."]}, "run_times": {"relaxation_and_ground_state": ["The learned potential PET-MAD, first guess at the structure, which DFT may not use (12 atoms): 13 s on 4 vCPUs (AMD EPYC).", "r²SCAN single point, 5 runs (12 atoms): from 8 s (75 k-points, spin-polarised) to 18 s (432 k-points) on 4 vCPUs (AMD EPYC), summing to 64 s.", "r²SCAN relaxation, 2 runs (12 atoms, 4 steps): 8 s (432 k-points) and 9 s (200 k-points) on 16 vCPUs (AMD EPYC).", "r²SCAN single point with band energies (12 atoms, 245 k-points, bands at 105 k-points): 8 s on 16 vCPUs (AMD EPYC).", "Together these used 12 vCPU-minutes."]}}